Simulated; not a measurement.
{"formula": "Na2LiF3", "space_group": "Immm", "property": "effective masses", "method": {"name": "r²SCAN without spin–orbit coupling or phonons, as the bare bands' conductivity masses, averaged over each edge's carriers at 300 K", "program": "The DFT code and BoltzTraP2 26.3.1", "known_error": "We have no test on bands as narrow as its holes', whose masses depend strongly on the functional, and whose real carriers often hop as small polarons, while in our tests the electrons' masses of 12 semiconductors were 8% off HSE06's."}, "notes": ["A carrier's mass is the harmonic mean over directions.", "The distance to the next band is the least at one k-point, among the states within 0.1 eV of the edge.", "The remaining notes are on the crystal's structure and ground state.", "The gap of a halide in r²SCAN is typically 25 to 35% too narrow, by our tests."], "values": {"electron_mass_mₑ": 0.64, "electron_masses_by_direction_mₑ": {"along b": 0.62, "along a": 0.64, "along c": 0.65}, "electron_density_of_states_mass_mₑ": 0.63, "effective_density_of_conduction_states_at_300_K_per_cm3": 1.3e+19, "conduction_bottom_at": "Γ", "distance_to_the_next_conduction_band_eV": 4.79, "hole_mass_mₑ": 6.0, "hole_masses_by_direction_mₑ": {"along a": 3.0, "along b": 8.3, "along c": 19}, "hole_density_of_states_mass_mₑ": 7.7, "effective_density_of_valence_states_at_300_K_per_cm3": 5.4e+20, "valence_top_at": "Γ", "distance_to_the_next_valence_band_eV": 0.0}, "structure": {"cell": {"a": 3.09, "b": 4.481, "c": 9.379}, "sites": [["Na", "4i", 0, 0, 0.3324], ["Li", "2a", 0, 0, 0], ["F", "2d", 0.5, 0, 0.5], ["F", "4j", 0.5, 0, 0.1506]], "relaxed_in": "r²SCAN", "starting_structure": "a calculated one from the Alexandria database"}, "ground_state": {"method": "r²SCAN", "program": "dft", "energy_above_hull_meV_per_atom": 44, "magnetic_order": "none"}, "run_times": {"this_property": ["r²SCAN single point with band energies, 5 runs (6 atoms, 135 k-points): from 5 s (bands at 224 k-points) to 15 s (bands at 320 k-points) on 4 vCPUs, summing to 46 s.", "BoltzTraP2, band interpolation and Boltzmann transport (6 atoms, 6 bands, 454 irreducible k-points): 14 s on 4 vCPUs (AMD EPYC).", "Together these used 4.0 vCPU-minutes."]}}